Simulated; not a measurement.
{"formula": "Sr2AlSbS5", "space_group": "Cmc2_1", "property": "Pockels effect", "method": {"name": "r²SCAN perturbation theory for χ⁽²⁾, the Raman tensors, the Born charges and the vibrations at Γ, in a clamped cell at 0 K and at low optical frequency", "program": "The DFT code, with our own scripts for combining those by Veithen, Gonze and Ghosez's formula", "known_error": "In our tests of χ⁽²⁾, from which the electrons' part follows, on 17 crystals with gaps over 1.5 eV in r²SCAN, a main entry was typically 15% from the one measured with infrared light and at worst 3 times it, in NaNO₂, and small entries were far rougher."}, "notes": ["The electrons' response keeps r²SCAN's own gap, which is about 2.1 eV on its k-mesh, though a mesh can miss the band edges. The electrons' part of r doesn't rest on the vibrations, and is given for its own best directions.", "The values leave out spin–orbit coupling.", "The remaining notes are on the crystal's structure and ground state.", "The gap in r²SCAN is typically 20 to 30% too narrow, by our tests."], "caution": "Some of these results are doubtful; see the notes after them.", "values": {"largest_r_pm_per_V": null, "largest_n3r_pm_per_V": null, "largest_n3r_over_the_permittivity_along_the_field_pm_per_V": null, "largest_electrons_part_pm_per_V": 0.91, "refractive_indices_for_light_polarised": {"along a": 2.63, "along b": 2.383, "along c": 2.363}}, "structure": {"cell": {"a": 3.947, "b": 17.549, "c": 12.576}, "sites": [["Sr", "4a", 0, 0.1116, 0], ["Sr", "4a", 0, 0.1286, 0.3516], ["Al", "4a", 0, 0.4531, 0.2649], ["Sb", "4a", 0, 0.2018, 0.6432], ["S", "4a", 0, 0.0147, 0.6783], ["S", "4a", 0, 0.2842, 0.9982], ["S", "4a", 0, 0.3272, 0.3044], ["S", "4a", 0, 0.3403, 0.6734], ["S", "4a", 0, 0.4911, 0.9226]], "relaxed_in": "r²SCAN", "starting_structure": "a calculated one from the Alexandria database"}, "ground_state": {"method": "r²SCAN", "program": "dft", "energy_above_hull_meV_per_atom": 34, "magnetic_order": "none"}, "notes_on_the_results": {"notes": ["No r is given. A vibration at Γ is imaginary, at 45i cm⁻¹, so in r²SCAN the crystal would distort, unless zero-point motion or heat holds it. The ions' response is given only at a minimum. That vibration's kinetic energy is 58% Sb and 38% S. Moving the atoms along the vibration at 45i cm⁻¹ would lower the space group to Cc."]}, "run_times": {"this_property": ["r²SCAN DFPT Raman tensors and χ⁽²⁾ with their ground state (18 atoms, 24 k-points, 162-point k-mesh for the density and further k-points of its own for the field's response): 11 min on 16 vCPUs (Intel Xeon).", "r²SCAN DFPT Γ-point phonons, permittivity and Born charges with their ground state (18 atoms, 40 k-points, further k-points of its own for the field's response): 3.5 min on 16 vCPUs (Intel Xeon).", "Together these used 3.8 vCPU-hours."]}}